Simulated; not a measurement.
{"formula": "MgHgSn2As4", "space_group": "I-4", "property": "point defect", "of": {"defect": "As vacancy"}, "method": {"name": "HSE06 supercell at one k-point, with the atoms held where r²SCAN+rVV10 left them after a search in PBEsol, and corrected for its size", "program": "VASP 6.6.1, with our DFT code for the band gap and the permittivities, our DFT code for the step to the valence-band top, and pydefect 0.10.1 for the correction", "known_error": "Seven anion vacancies' levels were 0.5 eV from measured ones on average. Any check of this hybrid's levels against measurement, here or in the notes, used r²SCAN's step from the supercell's highest filled level to the valence-band top. None was repeated with the hybrid's own step, which is used here. That step is calculated in our DFT code, and is taken to be the same in VASP."}, "notes": ["Charges from +3 to −1 were calculated, in a supercell of 48 atoms whose images lie 11.3 Å apart. There, at one mean-value k-point, away from Γ, VASP relaxed twelve defect structures with PBEsol, and then, with r²SCAN+rVV10, the best at each charge that the defect held. A relaxation stops, often at its first step in the second functional, once it is predicted to gain under 4 meV more in the first or 8 meV in the second, and that gain is counted. One that runs out of steps may have up to 50 meV left. The size correction (after Kumagai and Oba) uses a static permittivity of 15.8 to 17.1 by axis, from our DFT code's perturbation theory with r²SCAN. That functional gives this crystal a direct gap of only 0.19 eV, so the permittivity is a rough one, from a coarse k-mesh that avoids the points of high symmetry.", "The remaining notes are on the crystal's structure and ground state.", "The ground state's two gaps alone don't show whether spin–orbit coupling has inverted the bands."], "caution": "The crystal's structure or ground state is in some doubt; see the notes after the results.", "values": {"host_band_gap_eV": 0.46, "stable_charges": [1, 0], "transition_levels": [{"charges": "+1/0", "above_valence_band_eV": 0.31, "below_conduction_band_eV": 0.15}]}, "structure": {"cell": {"a": 6.095, "c": 11.921}, "sites": [["Mg", "2a", 0, 0, 0], ["Hg", "2c", 0, 0.5, 0.25], ["Sn", "2b", 0, 0, 0.5], ["Sn", "2d", 0, 0.5, 0.75], ["As", "8g", 0.2467, 0.2518, 0.8766]], "relaxed_in": "r²SCAN+rVV10", "starting_structure": "a calculated one from the Open Quantum Materials Database"}, "ground_state": {"method": "r²SCAN+rVV10", "program": "our DFT code", "energy_above_hull_meV_per_atom": 13, "magnetic_order": "none"}, "notes_on_the_results": {"notes": ["VASP then ran HSE06 on three of the defect's structures and on the perfect cell, with the atoms held. Those are the states that were stable in r²SCAN or might become so, and the hybrid hasn't tested any other charge. The valence-band top is the perfect cell's highest level, moved by HSE06's own step from its k-point to the true top, and the gap of 0.5 eV is HSE06's by our DFT code. These values leave out spin–orbit coupling, which narrows the ground state's gap by 0.09 eV. The step from the perfect cell's highest filled level to the valence-band top is 0.23 eV, by two HSE06 runs in our DFT code on r²SCAN+rVV10's structures: the perfect supercell at its one k-point, and the crystal's own cell on a k-mesh. Having only one k-point shifts that level, usually downwards through the exact exchange, and counting the step from it cancels that error.", "As the Fermi level rises through the gap, the defect's charge goes from +1 to 0. (+1/0) lies 0.31 eV above the valence-band top and 0.15 eV below the conduction-band bottom. No negative state was found to be stable in the gap (though the crossing (0/−1) lies only 0.05 eV inside the conduction band).", "Counting from the valence-band top, the study from r²SCAN+rVV10's energies, in the same gap, has (0/−1) at 0.45 eV.", "At a charge of +1, its nearest Mg (at first 2.60 Å away) moves about 0.2 Å outwards, its 2 nearest Sn (at first 2.61 Å away) move about 0.35 Å inwards, and its nearest Hg (at first 2.65 Å away) moves about 0.5 Å outwards. At a charge of 0, with one unpaired electron and 60% of the atoms' spin on two Sn and two As, its nearest Mg (at first 2.60 Å away) moves by under 0.05 Å on average, its 2 nearest Sn (at first 2.61 Å away) move about 0.4 Å inwards, and its nearest Hg (at first 2.65 Å away) moves about 0.45 Å outwards.", "The remaining notes are on the crystal's structure and ground state.", "In r²SCAN+rVV10, a gap as narrow as this crystal's is often half the real one, or less."]}, "run_times": {"this_property": ["Our DFT code, r²SCAN single point, 2 runs (8 atoms): 10 s (4×4×4 k-mesh) and 21 s (200 k-points) on 4 vCPUs (Intel Xeon Platinum 8259CL).", "Our DFT code, r²SCAN single point with band energies, 3 runs (8 atoms, 5×5×5 k-mesh): from 15 s (bands at 3 k-points) to 30 s (bands at 97 k-points) on 4 vCPUs (Intel Xeon), summing to 62 s.", "Our DFT code, HSE06 single point (8 atoms, 75 k-points): 71 s on 16 vCPUs (AMD EPYC).", "Our DFT code, HSE06 single point with band energies (8 atoms, 75 k-points, bands at 3 k-points): 2.0 min on 16 vCPUs (AMD EPYC).", "Our DFT code, r²SCAN single point with band energies (8 atoms, 75 k-points, bands at 4 k-points): 12 s on 4 vCPUs (AMD EPYC).", "Our DFT code, r²SCAN DFPT permittivity and Born charges with their ground state (8 atoms, 4×4×4 k-mesh): 3.4 min on 16 vCPUs (AMD EPYC).", "Our DFT code, r²SCAN DFPT Γ-point phonons with their ground state (8 atoms, 4×4×4 k-mesh): 11 min on 16 vCPUs (AMD EPYC).", "pydefect, finite-size charge corrections, 13 runs: 2 to 3 s each on 4 vCPUs, summing to 32 s.", "Our DFT code, HSE06 single point of the perfect supercell for the step to the valence-band top (48 atoms, 1 k-point): 13 s on 16 vCPUs (Intel Xeon).", "Our DFT code, HSE06 single point with band edges for the step to the valence-band top (8 atoms, 125 k-points): 16 s on 16 vCPUs (Intel Xeon).", "Its runs, timed or not, include those on the perfect crystal, and the semilocal search for the defect's structures."]}}